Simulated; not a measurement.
{"material": "amorphous Pb₄₀Te₆₀ oxide", "nominal_atomic_percent": {"O": 61.54, "Pb": 15.38, "Te": 23.08}, "how_its_cells_were_made": "The learned potential PET-MAD-S 1.6 cooled 6 melts of about 100 atoms (starting temperature 3300 to 3700 K) at 73 to 81 K/ps, with its pressure corrected to DFT's, to 45% of their starting temperature, and then to 300 K in a few ps. VASP, in r²SCAN+rVV10 without spin, then relaxed each glass's atoms and volume at 0 K. Springs kept the hot anions from pairing. So fast a quench leaves more disorder than a real glass has, and the composition may really crystallise or unmix.", "cells": 6, "density": {"method": "The volume that VASP's r²SCAN+rVV10 gave after the learned potential's quench.", "known_error": "It was 4% from the measured density (root mean square) in 45 oxide glasses and dense films.", "g_per_cm3": 6.66}, "thermal_conductivity": {"method": "Calculated by the harmonic theory of Allen and Feldman, in r²SCAN+rVV10 without spin, by our plane-wave PAW DFT code. That relaxed each cell's atoms again at its volume, to 0.003 eV/Å, and found its force constants by perturbation theory, at 500 eV and Γ. They were interpolated to 4×4×4 wavevectors, with the long-ranged forces of the Born charges. A mode's diffusivity sums its couplings to the others by the heat flux, and we gave that sum's delta function a Gaussian's standard deviation of 0.7 to 0.75 meV, which is four spacings of the lower half of the modes. The modes have Bose–Einstein statistics, and the structure is frozen at every temperature. Anharmonicity, the long free paths of sound waves, any electrons' heat and a film's interfaces are left out.", "known_error": "It usually reads low, and it failed its check on films. For about 55 bulk oxide glasses at room temperature, it gave a median 0.8 of the measured value, and 0.65 to 1.1 for eight in ten. About a quarter of those were measured as diffusivities, which we multiplied by our own heat capacities. For 19 oxide and nitride films the median was 0.8 too, but that range was 0.5 to 1.6, and it predicted the changes between one laboratory's films no better than assuming none. In–Zn and In–Ga–Zn oxides read 0.45 to 0.75, and no oxide of Hf or Zr could be checked. Other temperatures are nearly unchecked, and the cold values can be much lower still, as Si₃N₄'s was at 100 K.", "numerical_tests": "In tests on three to fourteen oxide cells each, other k-points, a higher cutoff or HSE06 moved the value at 300 K by under 2%. Twice the atoms moved Al₂O₃'s by 2%, and SiO₂'s by −1 ± 8%. VASP's force constants, with our own sum, agreed within 3% in two cells.", "cautions": ["Some of these results are doubtful; see the notes after them."], "at_300_k_w_per_m_k": 0.389, "its_standard_error_over_the_cells": 0.005, "by_cell_at_300_k_w_per_m_k": {"1": 0.401, "2": 0.373, "3": 0.399, "4": 0.38, "5": 0.381, "6": 0.402}, "thermal_diffusivity_at_300_k_mm2_per_s": 0.204, "by_temperature_w_per_m_k": {"100 K": 0.247, "150 K": 0.303, "200 K": 0.342, "250 K": 0.37, "300 K": 0.389, "400 K": 0.414, "500 K": 0.428, "600 K": 0.436}, "notes_on_the_results": {"cautions": ["In cells 4 and 5, some interpolated modes away from Γ are imaginary, and are left out."]}}, "minimum_thermal_conductivity": {"method": "Cahill and Pohl's formula, for comparison, with the speeds of sound from Voigt's averages of VASP's r²SCAN+rVV10 elastic constants. For those a learned potential proposed how the ions follow a strain.", "known_error": "For about 75 oxides and nitrides, the value at 300 K was a median 1.0 times the measured one, and 0.7 to 1.6 for eight in ten. Such cells' Young's moduli average about a fifth under the measured ones, so the speeds are probably a tenth low.", "longitudinal_and_transverse_speeds_km_per_s": [2.52, 1.31], "at_300_k_w_per_m_k": 0.41, "at_high_temperature_w_per_m_k": 0.42}, "thermodynamics": {"method": "Our harmonic sums over the same r²SCAN+rVV10 modes of our DFT code, at constant volume.", "known_error": "They weren't checked against measurements. They leave out anharmonicity, expansion, the glass transition and the configurational entropy.", "heat_capacity_j_per_g_k": {"100 K": 0.165, "150 K": 0.212, "200 K": 0.245, "250 K": 0.269, "300 K": 0.287, "400 K": 0.31, "500 K": 0.322, "600 K": 0.33}, "vibrational_entropy_at_300_k_j_per_k_and_mole_of_atoms": 29.3, "zero_point_energy_mev_per_atom": 53.5}, "vibrations": {"method": "Our sums over the same harmonic r²SCAN+rVV10 modes and Allen–Feldman diffusivities of our DFT code, with the cells pooled. A participation ratio is 1 where all atoms share a mode's energy equally.", "known_error": "They weren't checked against measurements. In four cells of various glasses, VASP's wavenumbers agreed within about 5 cm⁻¹ (root mean square). So small a cell describes the lowest band poorly, and overstates a localised mode's participation ratio.", "columns": ["per cent of the modes", "their mean diffusivity in mm²/s", "per cent of the conductivity at 300 K", "their mean participation ratio at Γ", "per cent of the infrared intensity at Γ, by the Born charges of every cell"], "by_wavenumber_per_cm": {"0 to 50": [9.9, 0.333, 19.7, 0.23, 0.9], "50 to 100": [15.4, 0.215, 19.6, 0.29, 3.7], "100 to 150": [12.7, 0.189, 13.9, 0.36, 5.1], "150 to 200": [9.1, 0.178, 9.2, 0.34, 5.2], "200 to 250": [7.3, 0.176, 6.9, 0.3, 6.2], "250 to 300": [6.7, 0.184, 6.4, 0.26, 9.3], "300 to 350": [6.9, 0.206, 7.0, 0.26, 10.3], "350 to 400": [5.4, 0.211, 5.3, 0.23, 5.7], "400 to 450": [4.3, 0.14, 2.6, 0.14, 4.6], "450 to 500": [2.0, 0.081, 0.6, 0.06, 2.4], "500 to 550": [1.0, 0.09, 0.3, 0.05, 4.4], "550 to 600": [2.7, 0.141, 1.2, 0.07, 9.7], "600 to 650": [4.7, 0.183, 2.5, 0.16, 15.6], "650 to 700": [4.6, 0.222, 2.8, 0.18, 9.2], "700 to 750": [5.2, 0.128, 1.6, 0.14, 5.8], "750 to 800": [2.3, 0.072, 0.4, 0.07, 1.9]}}, "dielectric_response": {"method": "Perturbation theory in r²SCAN+rVV10 by our DFT code, on a shifted 2×2×2 mesh, with the ions' part from the harmonic modes at Γ. One soft mode can dominate that part in a cell, so these are medians over every cell.", "known_error": "These weren't themselves checked against measurements. In 356 oxide cells both constants were a median 2% above those of a method in VASP, whose static constant erred by about 25% against measured oxides. That one was 1.6 to 1.8 times too high for five of nine films with much La or Zr, and only 0.4 to 0.6 of the four highest measured constants, those of Nb₂O₅, SrTa₂O₆, LaLuO₃ and a bismuth borate.", "electronic_dielectric_constant": 4.62, "static_dielectric_constant": 25.2, "mean_born_charges_e": {"O": -2.23, "Pb": 3.21, "Te": 3.8}}, "run_times": ["r²SCAN+rVV10 relaxation, perturbation theory with a field and Allen–Feldman sums in our DFT code, 6 runs (99 to 101 atoms): 825 to 1,043 s each on 16 vCPUs (AMD EPYC)."]}